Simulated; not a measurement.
{"formula": "Ag2InBS4", "space_group": "I-4", "property": "point defect", "of": {"defect": "S vacancy"}, "method": {"name": "r²SCAN supercell at one k-point, searched from several starting structures in PBEsol, corrected for its size, and set against HSE06's band edges", "program": "VASP 6.6.1, with our DFT code for the band edges and the permittivity, and pydefect 0.10.1 for the correction", "known_error": "Seven anion vacancies' levels were 0.6 eV from measured ones on average; formation energies were 0.5 eV off for Schottky and Frenkel pairs, nearly all in halides, and a like calculation of neutral oxygen vacancies was 0.8 eV off."}, "notes": ["Charges from +2 to 0 were calculated, in a supercell of 48 atoms whose images lie 10.3 Å apart. There, at one mean-value k-point, away from Γ, VASP relaxed five defect structures with PBEsol, and then, with r²SCAN, the best at each charge that the defect held. A relaxation stops, often at its first step in the second functional, once it is predicted to gain under 4 meV more in the first or 8 meV in the second, and that gain is counted. One that runs out of steps may have up to 50 meV left. The size correction (after Kumagai and Oba) uses a static permittivity of 9.6 to 10.1 by axis.", "The remaining notes are on the crystal's structure and ground state.", "r²SCAN puts Cu's and Ag's filled d levels too high, so such a compound's gap is typically 0.6 to 1.1 eV too narrow, and can close."], "caution": "Some of these results are doubtful; see the notes after them.", "structure": {"cell": {"a": 5.657, "c": 10.108}, "sites": [["Ag", "2a", 0, 0, 0], ["Ag", "2c", 0, 0.5, 0.25], ["In", "2b", 0, 0, 0.5], ["B", "2d", 0, 0.5, 0.75], ["S", "8g", 0.1993, 0.2954, 0.6437]], "relaxed_in": "r²SCAN", "starting_structure": "a calculated one, made by putting other elements into a structure from the Materials Project or the Crystallography Open Database and relaxing it with the learned potential PET-OMat"}, "values": {"host_band_gap_eV": 2.15, "stable_charges": null, "transition_levels": [{"charges": "+2/0", "above_valence_band_eV": 0.44, "below_conduction_band_eV": 1.71}], "formation_energy_with_fermi_level_at_valence_band_top_eV": {"+2": 0.27, "+1": 1.68, "0": 1.15}, "formation_energy_with_fermi_level_in_mid_gap_eV": 1.15, "growth_for_these_energies": {"favours_the_defect": "most", "chemical_potentials_from_elements_at_0_K_eV": {"S": -0.47}, "in_equilibrium_with": ["the phases into which the crystal would decompose, in its place", "elemental Ag", "solid AgBS₂ (structure by analogy)", "solid B₂S₃ from our own calculations"]}, "opposite_growth": {"chemical_potentials_from_elements_at_0_K_eV": {"S": -0.18}, "in_equilibrium_with": ["the phases into which the crystal would decompose, in its place", "solid AgBS₂ (structure by analogy)", "solid BS₂", "solid Ag₃BS₃ (structure by analogy)"], "adds_to_formation_energy_eV": 0.29}}, "ground_state": {"method": "r²SCAN", "program": "our DFT code", "energy_above_hull_meV_per_atom": 23, "magnetic_order": "none"}, "notes_on_the_results": {"notes": ["Aligned by the mean electrostatic potential, HSE06's valence-band top lies 0.50 eV below r²SCAN's, and its conduction-band bottom 0.19 eV above r²SCAN's, whose gap is 1.46 eV with the supercell's settings. Unless it is said below, a deep level stays put while those edges move, so its depth changes by that edge's shift.", "The level (+2/0) takes more than one electron at once (negative U), and there the charge +1 lies 0.98 eV higher.", "At a charge of +2, its nearest B (at first 1.94 Å away) moves about 0.55 Å outwards. At a charge of 0, its nearest B (at first 1.94 Å away) moves about 0.65 Å outwards.", "These energies put the crystal 23 meV per atom above its competing phases of other formulas, which is within the functional's error, so it is taken as level with them, which narrows the chemical potentials' range or fixes them.", "No run was made at a negative charge, since the search stops where PBEsol shows no level of the defect's own for more electrons, so such a state isn't ruled out. Not every starting structure settled in the search for a distortion that traps an electron at a charge of +2, so a lower state at a charge of +1 may have been missed.", "These further numbers aren't settled. At a charge of +1 the search for a trapped electron found one that is bound by 1.34 eV, but its level reached the gap's other edge, where this method can't follow it. The distortion that traps the electron costs 0.74 eV, so that its light would peak at 0.07 eV.", "A separate search, for the crystal's doping limits, found this defect lower, with a formation energy at the valence-band top of 5.25 eV at a charge of −2. So which charges are stable isn't settled, nor is any level or energy that this undercuts.", "These numbers aren't settled, and are only for information. The charges that came out stable are +2 and 0.", "The level (+2/0) lies inside r²SCAN's own valence band, and would leave the gap if it moved with that edge to HSE06's."]}, "run_times": {"this_property": ["Our DFT code, r²SCAN single point (8 atoms, 4×4×4 k-mesh): 4 s on 4 vCPUs (AMD EPYC 9R45).", "Our DFT code, HSE06 single point with band energies (8 atoms, 5×5×5 k-mesh, bands at 2 k-points): 61 s on 16 vCPUs (AMD EPYC).", "Our DFT code, r²SCAN single point with band energies (8 atoms, 5×5×5 k-mesh, bands at 4 k-points): 8 s on 4 vCPUs (AMD EPYC).", "Our DFT code, r²SCAN DFPT Γ-point phonons, permittivity and Born charges with their ground state (8 atoms, 5×5×5 k-mesh, further k-points of its own for the field's response): 37 s on 16 vCPUs (AMD EPYC).", "pydefect, finite-size charge corrections, 9 runs: 2 to 4 s each on 4 vCPUs (AMD EPYC), summing to 26 s.", "Its runs, timed or not, include those on the perfect crystal, and any on an element, but not those behind its hull of competing phases."]}}